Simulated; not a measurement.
{"formula": "DyCuS2", "space_group": "Pnma", "property": "orbital make-up of the electronic states", "method": {"name": "r²SCAN, with Löwdin's projections of the states", "program": "our DFT code", "known_error": "In our tests on 61 crystals, our DFT code and VASP agreed within 0.05 eV on a centre and 1 point on a share nine times in ten, but another choice of orbitals often changes a share by 10 to 60% of itself, and typically moves a centre by 0.1 eV, or by 0.3 for an early metal's d and 0.7 for a metal's p."}, "notes": ["Our DFT code projects the states on free atoms' orbitals, made orthogonal by Löwdin's method, and our own script averages over energy, so counts and shares are approximate.", "A shell's centre is the mean energy of the middle 80% of its filled states, over all its element's atoms, and its marks are the means around their 10% and 90% points. Its count includes its share of the bonds, so a formally empty shell has one too.", "Energies are from the valence-band top, and states are counted down to −12 eV, or −17 for Dy 5d and S 3p. A shell may have gaps between its marks, so its centre is a mean and needn't be a level. Weight in a distant band can pull a mark far out, and the centre too.", "The shares of the highest filled and the lowest empty state are means over any states that are degenerate with them. Those within 0.3 eV can differ, since a flatter band nearby can outweigh that state.", "The rest of the states lies in shells that aren't named, such as most elements' outer s, or in no orbital, as between the atoms. Most metals' empty p shells aren't projected on, so their neighbours' counts and shares take in part of that weight.", "The d shell of Dy is wide enough to take in part of the neighbours' states, so its weight in the filled states can be too high.", "The remaining notes are on the crystal's structure and ground state.", "Dy is calculated as trivalent, with its 4f electrons held in the core, so their moment and levels are left out. Its PAW file is pslibrary's, regenerated with an added f projector that was set by agreement with VASP.", "r²SCAN puts Cu's and Ag's filled d levels too high, so such a compound's gap is typically 0.6 to 1.1 eV too narrow, and can close."], "values": {"filled_shells": {"Dy 5d": {"electrons_per_atom": 1.9, "centre_eV": null, "lower_mark_eV": null, "upper_mark_eV": -1.0}, "Cu 3d": {"electrons_per_atom": 9.7, "centre_eV": -1.86, "lower_mark_eV": -3.7, "upper_mark_eV": -0.7}, "S 3p": {"electrons_per_atom": 4.8, "centre_eV": -3.26, "lower_mark_eV": -5.1, "upper_mark_eV": -0.8}}, "shares_within_0.3_eV_of_the_valence_band_top_percent": {"S 3p": 50, "Cu 3d": 44, "Dy 5d": 3, "the rest": 2}, "shares_within_0.3_eV_of_the_conduction_band_bottom_percent": {"Dy 5d": 67, "S 3p": 10, "Cu 3d": 7, "the rest": 17}, "shares_of_the_highest_filled_state_percent": {"S 3p": 55, "Cu 3d": 43, "Dy 5d": 1, "the rest": 1}, "shares_of_the_lowest_empty_state_percent": {"Dy 5d": 66, "S 3p": 9, "Cu 3d": 6, "the rest": 18}}, "structure": {"cell": {"a": 13.416, "b": 3.94, "c": 6.238}, "sites": [["Dy", "4c", 0.1342, 0.25, 0.0013], ["Cu", "4c", 0.4567, 0.25, 0.124], ["S", "4c", 0.2973, 0.25, 0.2565], ["S", "4c", 0.4607, 0.25, 0.7467]], "relaxed_in": "r²SCAN", "starting_structure": "a measured one from the Crystallography Open Database"}, "ground_state": {"method": "r²SCAN", "program": "our DFT code", "energy_above_hull_meV_per_atom": 0, "magnetic_order_without_4f_moments": "none"}, "notes_on_the_results": {"notes": ["Part of Dy 5d lies far down, among the s bands, which pull its lower mark down to −12.4 eV, and can pull its centre too, which comes out at −4.14 eV, so neither is given as a value."]}, "run_times": {"this_property": ["Our DFT code, r²SCAN single point with density of states (16 atoms, 84 k-points, 630-point k-mesh for the density of states): 35 s on 16 vCPUs (AMD EPYC)."]}}